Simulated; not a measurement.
{"fragment": "Ni(tmeda)Cl", "formula": "NiC6H16N2Cl", "abbreviations": {"tmeda": "tetramethylethylenediamine, C6H16N2"}, "face": "NiSi(111)", "about": "Part of a network of reactions for the thermal atomic layer deposition of NiSi on itself. The slab was cut from the crystal at rev-vdW-DF2's lattice (a = 5.156, b = 3.364, c = 5.600 Å), and is 8.2 Å thick, with its lowest 57% of atoms held and Ni and Si outermost. In rev-vdW-DF2 it had the lowest surface energy, by only 1 to 3%, of 39 endings of 9 low-index faces that aren't polar, each in its smallest cell, at chemical potentials midway between those of the film's equilibria with its two neighbouring solids. In rev-vdW-DF2's tests of this slab with Cl, CO and an adatom, a finer k-mesh than the energies' moved an energy of adsorption by up to 0.01 eV (0.8%), a wider cell (where the site was the same) by 0.009 eV (0.7%), and more held layers by 0.03 eV (2.3%), where the percentages are of those energies' mean size.", "method": "Plane-wave PAW DFT. rev-vdW-DF2 made the structures and vibrations, from starts that learned potentials proposed, and r²SCAN+rVV10, optB88-vdW and RPBE are single points on those structures. optB88-vdW is close kin to rev-vdW-DF2, so their agreement shows little, and RPBE has no dispersion, so it binds large fragments too weakly. A star marks what is adsorbed. Each fragment is alone in its cell on a clean face, where a film that grows is crowded and rough. Energies are electronic, with no zero-point energy unless they say so. The slab is Ni56Si64, with its lowest 68 atoms held, in a cell of 1.54 nm² by 25 Å, with a dipole correction. Its k-mesh is 2×2 shifted for structures and 3×3 shifted for energies, which are extrapolated from a Gaussian smearing of 0.2 eV. Each energy had a search for lower electronic states. rev-vdW-DF2's also tested for a magnet, and the other methods have spin only where it found one. Free molecules and solids were relaxed in rev-vdW-DF2 too, in cells and meshes of their own, and each method has one cutoff for them and the slab. Atoms count as bonded within 1.22 times the sum of their covalent radii plus 0.1 Å, and hollows of different stacking aren't told apart. Wavenumbers are with the slab held still, so by the reduced mass the stretch of a bond to one of its atoms is too low, by up to about half where that atom is much the lighter.", "search": "The learned potential PET-MAD relaxed 112 starts, which were made by docking it at random sites. It then tried 96 changes to the lowest. Another learned potential relaxed 144 more starts. DFT relaxed 5 of the proposed structures. Its state came from none of those searches' starts, but from a second search or a saddle's descent.", "known_errors": ["Against 9 binding energies of H, O and small molecules on Ru, Rh and Ir, derived from measurements, the mean absolute error was 0.33 eV (29% of the mean size) in rev-vdW-DF2, 0.49 (43%) in r²SCAN+rVV10, 0.33 (29%) in optB88-vdW and 0.29 (25%) in RPBE. In rev-vdW-DF2, all of them were too strong. RPBE's error is mostly that of NH₃ and two alkanes, which it binds too weakly or not at all. In rev-vdW-DF2, 7 differences between them of over 0.2 eV (0.61 on average) were 25% off, and 100% had the right sign. So rev-vdW-DF2 missed our pass mark (0.2 eV and 25%, with differences under 50% off and 85% right in sign). Trends between faces are barely tested. No measured case had a halogen, a precursor or a large ligand, or was on Mo or a compound.", "In all 26 whole reactions that were checked against tabulated enthalpies (of metal halides, carbonyls and RuO₄), all four methods put the way from the gaseous precursor to the film too far uphill, by a mean 1.6 to 1.9 eV a molecule (47% to 57% of the mean size). Their spread doesn't show this error, and how it's shared among the steps is unknown.", "A random 75 early fragments were searched again, about three times as hard and from another seed. In rev-vdW-DF2 that found a state over 0.1 eV lower (3% of a mean formation energy) in 6 of them, by at most 0.8 eV. The larger ones among them had had about 50 to 65 starts on PET-MAD, where later ones have 112."], "first_starts_that_became_something_else_on_PET-MAD": {"Ni(tmeda)* + Cl*": 67}, "formation_energy_eV": {"reaction": "Ni(solid) + 6 CH4(g) + 2 NH3(g) + HCl(g) → Ni(tmeda)Cl* + 7.5 H2(g)", "rev-vdW-DF2": 2.09, "r²SCAN+rVV10": 2.33, "optB88-vdW": 1.96, "RPBE": 5.55, "range": "3.59 eV, 120% of their mean size (0.37 eV without RPBE)", "signs": "agree"}, "in_rev-vdW-DF2": {"bonded": "Ni to 2 Ni and 3 Si; N to 1 Si; Cl to 1 Si", "bonds_to_the_slab_Å": {"Ni1–Si(s)": [2.18, 2.28, 2.38], "Ni1–Ni(s)": [2.69, 2.73], "N17–Si(s)": [2.12], "Cl26–Si(s)": [2.26]}, "own_bonds_Å": {"Ni1–N6": 2.11, "C2–N6": 1.49, "N6–C7": 1.48, "N6–C11": 1.49, "C11–C14": 1.53, "C14–N17": 1.5, "N17–C18": 1.49, "N17–C22": 1.49, "Ni1–Cl26": 2.38}, "bader_charge_e": -0.67, "bader_charges_e": {"Ni1": -0.08, "C2": 0.28, "N6": -0.92, "C7": 0.29, "C11": 0.29, "C14": 0.26, "N17": -1.08, "C18": 0.27, "C22": 0.27, "Cl26": -0.67}, "work_function_eV": {"clean": 4.92, "with_it": 3.45}, "d_band_centre_of_the_bonded_atoms_when_clean_eV": -2.11, "largest_move_of_a_slab_atom_Å": 0.3, "wavenumbers_cm-1": "56 72 79 90 130 143 154 157 168 181 209 228 234 236 263 275 305 317 318 332 340 347 440 453 470 500 513 779 793 837 944 964 990 1005 1050 1058 1079 1087 1119 1135 1168 1180 1213 1219 1266 1298 1338 1375 1386 1393 1410 1414 1422 1422 1426 1428 1433 1443 1446 1448 1452 1462 2879 2887 2893 2909 2920 2924 2935 2962 2991 3002 3004 3016 3026 3035 3040 3063", "poses_and_their_eV_above_it_on_the_structures_mesh": [["Ni to 2 Ni and 3 Si; N to 1 Si; Cl to 1 Si", 0.0], ["Ni to 2 Ni and 3 Si; N to 1 Si; Cl to 1 Si", 0.23], ["Ni to 1 Ni and 3 Si; N to 1 Si; Cl to 1 Si", 0.27], ["Ni to 1 Ni and 3 Si; N to 1 Si; Cl to 1 Si", 0.49]], "structure_Å": "Ni1 0.00 0.00 1.06; C2 -1.54 1.37 3.09; H3 -0.61 1.95 3.14; H4 -2.18 1.79 2.30; H5 -2.07 1.43 4.06; N6 -1.23 -0.05 2.77; C7 -0.48 -0.63 3.91; H8 -0.09 -1.62 3.66; H9 0.37 0.02 4.14; H10 -1.13 -0.69 4.80; C11 -2.53 -0.76 2.61; H12 -3.20 -0.45 3.44; H13 -2.99 -0.40 1.66; C14 -2.39 -2.28 2.60; H15 -2.20 -2.63 3.63; H16 -1.54 -2.59 1.97; N17 -3.59 -3.03 2.11; C18 -3.48 -4.42 2.67; H19 -4.31 -5.03 2.29; H20 -3.51 -4.36 3.77; H21 -2.53 -4.86 2.34; C22 -4.86 -2.44 2.61; H23 -5.69 -3.08 2.30; H24 -4.83 -2.38 3.72; H25 -5.01 -1.44 2.19; Cl26 2.04 0.56 2.15; Ni(s) 0.49 0.16 -1.58; Si(s) -0.61 1.76 -0.26; Si(s) -1.10 -1.18 -0.41; Ni(s) 0.90 -2.22 -0.24; Si(s) 2.14 -0.18 0.02; Si(s) -3.63 -3.29 0.01"}, "run_times": ["a search for a fragment's poses with the learned potential PET-MAD (146 atoms): 1,647 s on 16 vCPUs (Intel Xeon).", "relaxations with a learned potential, and not DFT (146 atoms): 57 s on one shared H100.", "rev-vdW-DF2 relaxation of a slab, 6 runs (120 to 146 atoms): 55 to 502 s each on 16 vCPUs (AMD EPYC, AMD EPYC 9755).", "rev-vdW-DF2 single point on a slab, with a search for lower electronic states, 3 runs (120 to 146 atoms): 33 to 1,162 s each on 16 vCPUs (AMD EPYC, AMD EPYC 9755).", "r²SCAN+rVV10 single point on a slab, with a search for lower electronic states, 2 runs (120 to 146 atoms): 370 to 640 s each on 16 vCPUs (AMD EPYC, AMD EPYC 9755).", "optB88-vdW single point on a slab, with a search for lower electronic states, 2 runs (120 to 146 atoms): 115 to 204 s each on 16 vCPUs (AMD EPYC, AMD EPYC 9755).", "RPBE single point on a slab, with a search for lower electronic states, 2 runs (120 to 146 atoms): 73 to 165 s each on 16 vCPUs (AMD EPYC, AMD EPYC 9755).", "rev-vdW-DF2 force constants of an adsorbate by finite differences in the DFT code, 5 runs (146 atoms): 1,749 to 2,687 s each on 16 vCPUs (AMD EPYC 9755)."]}